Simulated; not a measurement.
{"film": "hydrogenated amorphous silicon carbonitride (SiCN:H) with 39% H", "guest": "Ba", "charge": "0", "method": "Plane-wave PAW DFT in our DFT code, at Γ, in fixed periodic cells with one added atom of the guest. Many starts were proposed by a learned potential, and r²SCAN found every structure here, with a cutoff of 330 eV, coarse grids and a held total spin. Energies are single points at those structures, with a free spin and the program's search for lower electronic states, in r²SCAN, r²SCAN+rVV10 and PBEsol at 570 eV, and in HSE06 and DD-PBE0 at 510 eV. (The cutoffs are smooth, and the program's warnings quote their upper ends, 10% higher.) Another method may prefer another site, spin or path than r²SCAN's. DD-PBE0 is PBE0 with 1/ε∞ of exact exchange, here 0.3. A full shell with a wide gap was tested for a magnetic state only in r²SCAN. There is no spin–orbit coupling, and no thermal or zero-point term. A cell's highest filled and lowest empty Kohn–Sham levels are given where they lie at the guest, shifted for its images, which can put them outside the gap.", "cells": "The film is modelled by 5 periodic cells, with no surface, which were chosen from 12 for a low energy and a wide gap. Each was built from chosen groups, with no dangling bond, by Wooten, Winer and Weaire's bond switching on our own rough springs, at a chosen 1.9 g/cm³, so its chemistry is assumed, and a deposited film has more defects. The learned potential PET-MAD-S 1.6 then relaxed each, with or without a brief anneal, and kept whichever of 50 or more local disturbances lowered it, and r²SCAN+rVV10 relaxed it to zero stress. This record uses 4 of them.", "check_against_measurements": "This film and charge haven't been checked. In the method's main check, which it missed, singly charged ions' barriers in SiO₂ and As₂Se₃ were about a quarter too low. Six looser comparisons were from 56% too low to 31% too high, and four disputed or doubtful measurements were missed by factors of 2 to 9.", "known_errors": "Cells' barriers scatter by a median 21% of their mean. A missed chain leaves a barrier too high, and a missed site too low. Searched twice as hard from another seed, 11 barriers under 2.8 eV moved by a mean of 7% (37% at worst). Higher ones are usually too high: 11 moved by a mean of 12% (39% at worst), mostly downwards. The RPA, at r²SCAN's structures, differed from 113 full shells' barriers by a mean of 4%, and VASP's r²SCAN from 14 barriers by 1%. In cells four times as large, 9 barriers at charge +1 moved by a mean of 1.4%, and 3 other saddles weren't found again. Real films have rarer and deeper traps, and other defects, than a few small cells do.", "film_alone": {"atoms_in_a_cell": {"Si": 36, "N": 22, "C": 28, "H": 54}, "density_g_per_cm3": 1.89, "r²SCAN_permittivity_at_Γ_as_a_median_of_three_cells": {"static": 4.92, "optical": 3.31}, "gap_at_Γ_eV": {"r²SCAN": 4.04, "r²SCAN+rVV10": 3.95, "PBEsol": 3.52, "HSE06": 4.76, "DD-PBE0": 5.89}}, "definitions": "A cell's barrier is the highest top on the lowest chain of hops found that takes the guest from its lowest site to a site at least 10 Å away, and counts from the lowest site. The search, in r²SCAN, pulled the guest from the low sites in many directions, ran elastic bands between some of them, converged the saddles that mattered, and relaxed to both sides of each. The other methods were run only at the first site and r²SCAN's one or two highest tops, so they can miss their own highest. It's that atom's own barrier, with no field and no other defect. The charge is the whole cell's, and the barrier has no correction for its images. The film's strain energy is that of its atoms as they stand, with the guest taken away, over the untouched film. Its lasting change compares the last site with the first, each emptied and relaxed. Two of the film's atoms count as bonded up to 0.33 Å over their covalent radii's sum, unless both are Si, Ge, B or P and they share two or more N, O or C neighbours. A bond is listed as broken or made only if their distance also changes by over 0.5 Å, and a metal's contacts with metals, Si or Ge aren't listed.", "this_charge's_mean_energy_over_the_stablest_at_mid-gap_eV": {"r²SCAN": 0.0, "HSE06": 0.0}, "mean_barrier_eV": {"r²SCAN": 2.42, "r²SCAN+rVV10": 2.43, "PBEsol": 2.32, "HSE06": 2.44, "DD-PBE0": 2.49}, "methods_spread_percent_of_r²SCAN's": 7, "methods_agree_on_the_cells'_order": true, "rates": {"about": "log₁₀ of the rate a second of such a move, from each method's mean barrier, with an assumed prefactor of 10¹³ a second, no field, and the film and the charge unchanged. An error of 0.2 eV is 1.5 powers of ten at 400 °C.", "100 °C": {"r²SCAN": -19.7, "r²SCAN+rVV10": -19.8, "PBEsol": -18.3, "HSE06": -20.0, "DD-PBE0": -20.6, "r²SCAN's_slowest_and_fastest_cells": [-23.8, -17.4]}, "400 °C": {"r²SCAN": -5.1, "r²SCAN+rVV10": -5.2, "PBEsol": -4.4, "HSE06": -5.3, "DD-PBE0": -5.6, "r²SCAN's_slowest_and_fastest_cells": [-7.4, -3.9]}}, "by_cell": {"cell 1": {"search": "8 paths that a learned potential proposed, 220 pulls (20 of them drawing together atoms of the film that had lost a bond) and 7 bands met 158 sites and 64 converged saddles, in 18,764 force calls, of which the last 4,036 gained little or nothing.", "barrier_eV": {"r²SCAN": 2.43, "r²SCAN+rVV10": 2.45, "PBEsol": 2.6, "HSE06": 2.47, "DD-PBE0": 2.53}, "r²SCAN": {"lowest_site": {"film's_bonds_changed": {"broken": {"Si–N": 1, "N–H": 1}, "made": {"Si–H": 1}}, "neighbours_Å": "N 2.62, H 2.69, H 2.76, N 2.76, H 2.77, H 2.79, N 2.81, N 2.90, N 3.04", "guest's_Bader_charge_e": 1.54, "cell's_moment_μB": 0, "film's_strain_energy_eV": 5.28, "atoms_within_3.6_Å_of_the_guest_xyz": "N -1.90 -1.78 0.29; H 0.52 1.29 2.30; H 1.83 1.73 1.12; N 2.37 0.59 -1.29; H -1.99 1.32 -1.42; H -2.47 1.24 0.31; N 1.55 -1.52 1.78; N 0.42 -0.80 -2.76; C -2.68 0.87 -0.70; N 1.99 -2.10 -0.95; C 1.34 1.97 2.06; Si -2.86 -1.04 -0.85; Si 1.44 0.52 -2.84; H -1.46 -1.17 -2.74; Si 1.70 -2.86 0.57; H 0.68 1.79 -2.87; H 2.95 1.43 -1.23; Si 3.30 -0.87 -0.98"}, "highest_top": {"distance_from_the_lowest_site_Å": 3.0, "film's_bonds_changed_since_then": {"broken": {"Si–H": 1}, "made": {"Si–N": 1}}, "neighbours_Å": "H 2.25, H 2.48, N 2.56, H 2.59, H 2.71", "guest's_Bader_charge_e": 1.44, "cell's_moment_μB": 0, "highest_filled_level": {"over_the_film's_valence_edge_eV": 0.73, "share_on_the_guest": 0.06}, "film's_strain_energy_eV": 5.79, "atoms_within_3.6_Å_of_the_guest_xyz": "H -0.60 -0.90 -1.97; H -2.01 -1.43 -0.20; N 1.43 -1.87 -1.00; H 0.23 1.22 -2.27; H 1.19 -1.56 1.87; C 1.23 0.82 -2.46; H 1.98 1.35 -1.86; Si 1.37 -1.11 -2.52; H -2.87 0.20 1.30; Si -3.19 -0.54 0.05; N -3.11 0.64 -1.21; Si 1.43 -3.20 0.02; C 1.59 -2.58 1.86; H 0.32 -0.84 3.48"}, "hops": [{"top_eV": 2.02, "neighbours_at_the_top_Å": "H 2.51, N 2.55, H 2.57, H 2.71", "next_site_eV": 0.73, "neighbours_there_Å": "N 2.58, N 2.63, H 2.65, H 2.76, H 2.77, H 2.83, H 2.91", "guest_moves_Å": 4.0, "film's_largest_move_Å": 1.1, "lesser_sites_passed": 1}, {"top_eV": 2.36, "neighbours_at_the_top_Å": "H 2.36, H 2.70, N 2.71, H 2.71, H 2.81", "next_site_eV": 1.61, "neighbours_there_Å": "H 2.38, H 2.44, N 2.55, H 2.67, H 2.78, H 2.86, H 3.00, N 3.40", "guest_moves_Å": 6.0, "film's_largest_move_Å": 1.8}, {"top_eV": 2.43, "neighbours_at_the_top_Å": "H 2.25, H 2.48, N 2.56, H 2.59, H 2.71", "next_site_eV": 1.1, "neighbours_there_Å": "H 2.38, H 2.51, N 2.60, H 2.63, H 2.72", "guest_moves_Å": 1.2, "film's_largest_move_Å": 2.1}, {"top_eV": 1.74, "neighbours_at_the_top_Å": "H 2.44, N 2.52, H 2.53, H 2.74, H 2.75, H 2.99", "next_site_eV": 1.04, "neighbours_there_Å": "H 2.34, H 2.65, N 2.69, H 2.73, H 2.76, N 2.90", "guest_moves_Å": 2.5, "film's_largest_move_Å": 3.0}, {"top_eV": 2.33, "neighbours_at_the_top_Å": "H 2.27, H 2.52, H 2.64, H 2.79, H 2.87, H 2.94", "next_site_eV": 1.54, "neighbours_there_Å": "H 2.35, H 2.61, H 2.70, H 2.70, H 2.77, N 2.90, N 3.06", "guest_moves_Å": 6.0, "film's_largest_move_Å": 5.1}, {"top_eV": 2.41, "neighbours_at_the_top_Å": "H 2.23, H 2.57, H 2.61, H 2.65, N 3.11", "next_site_eV": 2.07, "neighbours_there_Å": "H 2.25, H 2.78, N 2.95, H 2.98", "guest_moves_Å": 6.2, "film's_largest_move_Å": 4.8, "lesser_sites_passed": 3}], "film's_bonds_changed_at_the_end": {"broken": {"Si–H": 2}, "made": {"Si–N": 1, "Si–H": 1}}, "lasting_change_in_the_film_eV": -1.84}}, "cell 2": {"search": "11 paths that a learned potential proposed, 463 pulls (54 of them drawing together atoms of the film that had lost a bond) and 29 bands met 236 sites and 85 converged saddles, in 27,345 force calls, of which the last 3,942 gained little or nothing.", "barrier_eV": {"r²SCAN": 2.72, "r²SCAN+rVV10": 2.77, "PBEsol": 2.62, "HSE06": 2.7, "DD-PBE0": 2.74}, "r²SCAN": {"lowest_site": {"film's_bonds_changed": {"broken": {"Si–N": 1, "Si–C": 1, "N–H": 1}, "made": {"Si–H": 1, "Si–N": 1}}, "neighbours_Å": "H 2.38, N 2.56, H 2.70, H 2.75, N 2.80, N 2.83, H 2.84, H 2.84, H 2.86", "guest's_Bader_charge_e": 1.53, "cell's_moment_μB": 0, "highest_filled_level": {"over_the_film's_valence_edge_eV": 0.64, "share_on_the_guest": 0.01}, "film's_strain_energy_eV": 5.53, "atoms_within_3.6_Å_of_the_guest_xyz": "H -1.49 -0.98 1.57; N 1.40 -1.07 -1.86; H 1.57 0.15 2.19; H -0.33 2.65 0.66; N -1.27 -0.33 -2.47; N -1.66 -2.26 -0.38; H 1.48 -2.22 0.95; H 2.45 1.33 0.52; H -0.04 2.40 -1.55; N 0.76 0.43 2.75; Si -2.44 -1.39 -1.59; Si 0.31 -0.98 -3.16; C -2.32 -0.89 2.26; C -0.02 2.26 -2.64"}, "highest_top": {"distance_from_the_lowest_site_Å": 7.6, "film's_bonds_changed_since_then": {"broken": {"Si–H": 1, "Si–N": 1}, "made": {"Si–N": 1, "Si–C": 1}}, "neighbours_Å": "H 2.23, H 2.53, H 2.55, H 2.60, H 2.76, H 2.84, H 2.88", "guest's_Bader_charge_e": 1.51, "cell's_moment_μB": 0, "lowest_empty_level": {"over_the_film's_valence_edge_eV": 3.37, "share_on_the_guest": 0.32}, "film's_strain_energy_eV": 5.67, "atoms_within_3.6_Å_of_the_guest_xyz": "H 2.03 0.10 0.91; H 1.95 -0.58 -1.50; H -0.54 1.46 2.02; H 0.87 0.36 2.43; H -1.26 -1.92 -1.53; H 1.18 -2.04 1.58; H -1.20 -0.45 -2.59; C -0.03 0.88 2.80; H 0.24 3.00 0.76; H -0.51 2.03 -2.36; H -2.52 -0.83 1.72; C -1.11 -1.54 -2.54; H 1.13 0.21 -3.26; H 1.71 3.13 -0.21"}, "hops": [{"top_eV": 2.0, "neighbours_at_the_top_Å": "H 2.27, N 2.34, N 2.42, H 2.81, H 2.85, C 3.07", "next_site_eV": 1.63, "neighbours_there_Å": "N 2.41, H 2.54, N 2.57, H 2.61, H 2.81, H 2.92, C 3.14", "guest_moves_Å": 3.5, "film's_largest_move_Å": 2.6}, {"top_eV": 2.05, "neighbours_at_the_top_Å": "N 2.40, H 2.51, H 2.59, H 2.89, H 2.91, H 2.94, H 2.95, H 3.06, N 3.19, N 3.39", "next_site_eV": 1.52, "neighbours_there_Å": "H 2.49, H 2.54, H 2.59, N 2.62, N 2.76, H 2.95", "guest_moves_Å": 2.4, "film's_largest_move_Å": 1.4}, {"top_eV": 2.09, "neighbours_at_the_top_Å": "H 2.49, H 2.58, N 2.61, H 2.64, N 2.76, H 2.98", "next_site_eV": 1.08, "neighbours_there_Å": "H 2.29, H 2.41, N 2.70, H 2.70, H 2.81, N 2.82, H 2.88", "guest_moves_Å": 0.2, "film's_largest_move_Å": 3.1, "lesser_sites_passed": 1}, {"top_eV": 2.72, "neighbours_at_the_top_Å": "H 2.23, H 2.53, H 2.55, H 2.60, H 2.76, H 2.84, H 2.88", "next_site_eV": 2.17, "neighbours_there_Å": "H 2.34, H 2.68, H 2.73, H 2.79, H 2.86, N 2.87, H 2.88, N 2.91", "guest_moves_Å": 5.0, "film's_largest_move_Å": 5.9, "lesser_sites_passed": 3}, {"top_eV": 2.4, "neighbours_at_the_top_Å": "H 2.29, H 2.58, H 2.71, H 2.79, H 2.84, H 2.86, N 2.93, N 2.98", "next_site_eV": 1.94, "neighbours_there_Å": "H 2.35, H 2.67, H 2.70, H 2.71, H 2.73, H 2.74, H 2.85, N 2.88, N 3.13", "guest_moves_Å": 0.2, "film's_largest_move_Å": 4.1, "lesser_sites_passed": 1}, {"top_eV": 2.67, "neighbours_at_the_top_Å": "H 2.26, H 2.52, H 2.58, H 2.65, H 2.82, N 2.99, N 3.37", "next_site_eV": 2.2, "neighbours_there_Å": "H 2.25, H 2.75, H 2.81, N 2.94, H 3.04, H 3.05", "guest_moves_Å": 4.0, "film's_largest_move_Å": 1.6}], "film's_bonds_changed_at_the_end": {"broken": {"Si–H": 1, "Si–N": 1}, "made": {"Si–N": 1, "Si–C": 1}}, "lasting_change_in_the_film_eV": -0.19}}, "cell 3": {"search": "111 pulls and 3 bands met 66 sites and 17 converged saddles, in 5,530 force calls, of which the last 3,918 gained little or nothing.", "barrier_eV": {"r²SCAN": 2.28, "r²SCAN+rVV10": 2.26, "PBEsol": 1.99, "HSE06": 2.28, "DD-PBE0": 2.3}, "r²SCAN": {"lowest_site": {"film's_bonds_changed": {"broken": {"Si–C": 1, "N–H": 1}, "made": {"Si–H": 1}}, "neighbours_Å": "N 2.54, N 2.79, H 2.85, H 2.92, H 2.94, H 2.98, H 3.01", "guest's_Bader_charge_e": 1.61, "cell's_moment_μB": 0, "film's_strain_energy_eV": 4.99, "atoms_within_3.6_Å_of_the_guest_xyz": "N -0.23 -0.51 2.47; N 2.55 -0.92 -0.66; H -0.43 -2.60 1.09; H 0.70 2.82 -0.28; H 2.17 1.60 1.17; H -0.05 2.34 -1.84; H -0.13 -2.17 -2.09; H -2.88 -0.12 1.56; Si -0.30 -2.19 2.56; H -2.99 -0.82 -1.40; C 0.25 3.17 -1.20; Si 2.69 0.01 -2.12; H 2.68 -0.35 2.13; N 1.38 -0.34 -3.19; N 2.76 1.59 -1.60"}, "highest_top": {"distance_from_the_lowest_site_Å": 2.7, "film's_bonds_changed_since_then": "none", "neighbours_Å": "H 2.23, H 2.38, N 2.68, H 2.93, H 3.04, N 3.16", "guest's_Bader_charge_e": 1.56, "cell's_moment_μB": 0, "lowest_empty_level": {"over_the_film's_valence_edge_eV": 3.31, "share_on_the_guest": 0.28}, "film's_strain_energy_eV": 5.92, "atoms_within_3.6_Å_of_the_guest_xyz": "H -1.20 -0.01 1.87; H -0.22 0.58 -2.30; N 2.46 -0.87 0.61; H -2.59 -0.34 -1.33; H -0.02 -2.78 1.22; Si -0.49 0.56 3.07; N 2.59 1.74 -0.50; Si 3.14 0.08 -0.73; Si 1.05 0.69 -3.10; H -2.84 -1.25 1.32; H -0.85 -2.13 -2.56; H -1.10 -2.01 2.56; C 2.51 -0.32 -2.43; N -0.35 2.17 2.75; Si 2.70 -0.10 2.27; N -2.68 -2.18 0.94; C 0.91 -3.01 1.75"}, "hops": [{"top_eV": 2.28, "neighbours_at_the_top_Å": "H 2.23, H 2.38, N 2.68, H 2.93, H 3.04, N 3.16", "next_site_eV": 1.34, "neighbours_there_Å": "H 2.42, H 2.56, H 2.63, H 2.67, H 2.69, N 2.75, N 2.91, N 3.08", "guest_moves_Å": 4.3, "film's_largest_move_Å": 1.2}, {"top_eV": 1.92, "neighbours_at_the_top_Å": "H 2.32, H 2.44, N 2.61, H 2.63, H 2.99, C 3.05", "next_site_eV": 0.0, "neighbours_there_Å": "N 2.54, N 2.79, H 2.85, H 2.92, H 2.94, H 2.98, H 3.01", "guest_moves_Å": 7.4, "film's_largest_move_Å": 1.2, "lesser_sites_passed": 3}], "film's_bonds_changed_at_the_end": "none", "lasting_change_in_the_film_eV": 0.0}}, "cell 4": {"search": "70 pulls and 3 bands met 59 sites and 13 converged saddles, in 4,998 force calls, of which the last 4,100 gained little or nothing.", "barrier_eV": {"r²SCAN": 2.25, "r²SCAN+rVV10": 2.23, "PBEsol": 2.08, "HSE06": 2.32, "DD-PBE0": 2.38}, "r²SCAN": {"lowest_site": {"film's_bonds_changed": {"broken": {"Si–C": 1}}, "neighbours_Å": "H 2.58, H 2.66, H 2.73, H 2.89, C 2.93, Si 3.05, N 3.35", "guest's_Bader_charge_e": 1.44, "cell's_moment_μB": 0, "highest_filled_level": {"over_the_film's_valence_edge_eV": 1.2, "share_on_the_guest": 0.09}, "film's_strain_energy_eV": 2.16, "atoms_within_3.6_Å_of_the_guest_xyz": "H 1.70 -0.32 1.91; H -1.64 1.81 -1.05; H 1.56 -2.12 -0.72; H 0.70 -1.69 -2.24; C -1.98 2.12 -0.04; C 2.10 1.66 -1.21; Si -0.36 2.85 1.02; H -2.53 -1.05 -1.48; C 2.71 0.08 1.72; C 1.60 -2.16 -1.81; N -3.09 -0.83 1.00; Si 3.27 0.82 -0.08; Si -3.32 0.95 0.62; H -0.13 1.30 -3.32"}, "highest_top": {"distance_from_the_lowest_site_Å": 8.9, "film's_bonds_changed_since_then": "none", "neighbours_Å": "H 2.44, H 2.50, H 2.79, N 3.09, C 3.35", "guest's_Bader_charge_e": 1.58, "cell's_moment_μB": 0, "lowest_empty_level": {"over_the_film's_valence_edge_eV": 3.1, "share_on_the_guest": 0.4}, "film's_strain_energy_eV": 4.01, "atoms_within_3.6_Å_of_the_guest_xyz": "H -0.10 2.37 -0.56; H 1.19 -1.28 1.78; C 1.91 -1.72 1.07; H -2.49 -0.54 1.13; C 0.72 2.53 -1.28; H 0.50 1.95 -2.19; N 2.87 0.43 -1.06; H -1.39 2.23 1.73; Si 2.43 2.10 -0.48; C 2.17 2.18 1.33; Si 3.30 -0.70 0.22"}, "hops": [{"top_eV": 1.96, "neighbours_at_the_top_Å": "H 2.53, H 2.61, H 2.78, H 2.79, N 2.79, H 2.83, N 3.27", "next_site_eV": 1.76, "neighbours_there_Å": "H 2.60, H 2.71, H 2.76, H 2.79, N 2.94, H 3.04", "guest_moves_Å": 7.1, "film's_largest_move_Å": 2.0}, {"top_eV": 2.22, "neighbours_at_the_top_Å": "H 2.59, H 2.59, H 2.71, H 2.83, N 2.85", "next_site_eV": 1.4, "neighbours_there_Å": "H 2.68, N 2.71, N 2.89, H 3.01, H 3.04, N 3.06", "guest_moves_Å": 0.5, "film's_largest_move_Å": 2.3}, {"top_eV": 2.25, "neighbours_at_the_top_Å": "H 2.44, H 2.50, H 2.79, N 3.09, C 3.35", "next_site_eV": 0.0, "neighbours_there_Å": "H 2.58, H 2.65, H 2.74, H 2.89, C 2.93, Si 3.05, N 3.35", "guest_moves_Å": 4.6, "film's_largest_move_Å": 1.3}], "film's_bonds_changed_at_the_end": "none", "lasting_change_in_the_film_eV": 0.0}}}, "run_times": ["further relaxations at one charge, in r²SCAN at the searches' cutoff, in our DFT code, 4 runs (141 atoms): 521 to 903 s each on 8 vCPUs (AMD EPYC).", "a stretch of the search for hops, in r²SCAN at the searches' cutoff, in our DFT code, 11 runs (141 atoms): 2,375 to 8,233 s each on 16 vCPUs (AMD EPYC, Intel Xeon).", "searches for saddles and their ends with a learned potential, and not DFT, 4 runs (141 atoms): 199 to 514 s each on one shared H100.", "saddles from proposed paths, in r²SCAN at the searches' cutoff, in our DFT code, 2 runs (141 atoms): 5,627 to 6,291 s each on 8 vCPUs (AMD EPYC).", "single points in r²SCAN, with the search for lower states, in our DFT code, 14 runs (140 to 141 atoms): 140 to 1,169 s each on 8 vCPUs (AMD EPYC, Intel Xeon).", "single points in r²SCAN, then r²SCAN+rVV10, then PBEsol, with the search for lower states, in our DFT code, 11 runs (141 atoms): 57 to 707 s each on 8 vCPUs (AMD EPYC, Intel Xeon).", "single points in HSE06, then DD-PBE0, with the search for lower states, in our DFT code, 8 runs (141 atoms): 95 to 1,278 s each on 16 vCPUs (AMD EPYC, Intel Xeon, Intel Xeon 6975P-C).", "relaxations of the film with the guest taken out, in r²SCAN at the searches' cutoff, in our DFT code, 4 runs (140 atoms): 393 to 729 s each on 4 vCPUs (AMD EPYC, Intel Xeon).", "single points in HSE06, then DD-PBE0, with the search for lower states, in our DFT code, 3 runs (141 atoms): 14 to 21 s each on one H100."]}